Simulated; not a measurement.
{"formula": "Zr2CoPt3Si4", "space_group": "P-4m2", "property": "magnetic moments under pressure", "method": {"name": "r²SCAN, from cells of slightly less and more volume with the shape and atoms relaxed, at 0 K", "program": "dft", "known_error": "In our tests of r²SCAN on three strongly magnetic metals, the net moment's fall with pressure was within 12% of the measured one in two of them, but three times too small in YFe₂, and in 29 crystals whose d ln m/d ln V was 1 or more, another meta-GGA found no magnetic order in half, and typically differed by a factor of two in the rest."}, "notes": ["The values leave out spin–orbit coupling.", "The remaining notes are on the crystal's structure and ground state.", "r²SCAN puts the magnetic metals Cr, Fe and Co too low in energy beside many of their compounds, so one that has been made can seem unstable, most of all where that element is among its competing phases.", "r²SCAN can give a metal moments that are too large, or that the real one lacks, and can choose the wrong order."], "values": {"log_moment_slope_with_log_volume": 5.16, "hydrostatic_bulk_modulus_GPa": 182}, "structure": {"cell": {"a": 3.821, "c": 10.63}, "sites": [["Zr", "2g", 0, 0.5, 0.2184], ["Co", "1a", 0, 0, 0], ["Pt", "1b", 0.5, 0.5, 0], ["Pt", "2g", 0, 0.5, 0.6412], ["Si", "1c", 0.5, 0.5, 0.5], ["Si", "1d", 0, 0, 0.5], ["Si", "2g", 0, 0.5, 0.8644]], "relaxed_in": "r²SCAN", "starting_structure": "a calculated one from the Alexandria database"}, "ground_state": {"method": "r²SCAN", "program": "dft", "energy_above_hull_meV_per_atom": 26, "magnetic_order": "antiferromagnetic"}, "notes_on_the_results": {"notes": ["With 2% less and more volume (steps of 0.02 in ln V), and the shape and atoms relaxed, in the same magnetic order, the pressure changes by +3.81 and −3.46 GPa, which is a bulk modulus of 182 GPa. Each 1% of volume changes a by 0.39% and c by 0.22%.", "The integral of the spin density's size, which is 0.13 μB per atom, changes by −10.87% when squeezed and by +9.77% when stretched, so d ln m/d ln V is 5.16."]}, "run_times": {"this_property": ["r²SCAN relaxation in a fixed cell, 6 runs (20 atoms, 300 k-points, spin-polarised): from 2.5 min (2 steps) to 6.4 min (4 steps) on 16 vCPUs (Intel Xeon), summing to 27 min."]}}